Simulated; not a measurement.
{"formula": "Ba2ZnTeSe5", "space_group": "Cmc2_1", "property": "spontaneous polarisation and its reversal", "method": {"name": "r²SCAN+rVV10, with a search for a non-polar structure from which the Berry phase could be followed, at 0 K", "program": "The DFT code, with our own scripts for that search", "known_error": "In our tests on eight crystals a second program repeated the reference's energy within about 4 meV per atom, but those references all had sound paths to their crystals, and lay less than 200 meV per atom above them."}, "notes": ["The reference was relaxed with its symmetry held, and is given with its own axes, origin and order of sites.", "The search went on to far references, which take a large shear, or a shift of over 1.2 Å for some atom or 0.56 Å as a root mean square.", "Of five far references that were found, DFT was given only the two that a learned potential, PET-OMat, chose after relaxing each itself. No value here is the potential's.", "References were sought only in the crystal's primitive cell. An antipolar order that needs a larger cell wasn't tried, and could lie far lower, even below the crystal.", "The values leave out spin–orbit coupling.", "The remaining notes are on the crystal's structure and ground state.", "The ground state's two gaps alone don't show whether spin–orbit coupling has inverted the bands.", "With spin–orbit coupling a gap in r²SCAN+rVV10 is usually too narrow, unless the bands are inverted, so it needn't be nearer the real one than the gap without."], "caution": "Some of these results are doubtful; see the notes after them.", "values": {"spontaneous_polarisation_μC_per_cm2": null, "switching_barrier_upper_bound_meV_per_atom": null, "polar_well_depth_upper_bound_meV_per_atom": null, "ideal_switching_field_upper_bound_MV_per_cm": null, "reference_energy_above_the_crystal_meV_per_atom": 106, "reference_structure": {"space_group": "Cmcm", "cell": {"a": 4.533, "b": 18.778, "c": 11.936}, "sites": [["Ba", "8f", 0, 0.3903, 0.0451], ["Zn", "4c", 0, 0.0942, 0.25], ["Te", "4c", 0, 0.7273, 0.25], ["Se", "4a", 0, 0, 0], ["Se", "4c", 0, 0.5466, 0.25], ["Se", "4c", 0, 0.8617, 0.25], ["Se", "8f", 0, 0.2103, 0.1032]]}}, "structure": {"cell": {"a": 4.24, "b": 18.954, "c": 12.879}, "sites": [["Ba", "4a", 0, 0.1035, 0], ["Ba", "4a", 0, 0.124, 0.3832], ["Zn", "4a", 0, 0.4386, 0.2388], ["Te", "4a", 0, 0.2163, 0.6692], ["Se", "4a", 0, 0.0591, 0.6394], ["Se", "4a", 0, 0.2759, 0.0237], ["Se", "4a", 0, 0.303, 0.3167], ["Se", "4a", 0, 0.355, 0.6891], ["Se", "4a", 0, 0.5003, 0.4005]], "relaxed_in": "r²SCAN+rVV10", "starting_structure": "a calculated one from the Alexandria database"}, "ground_state": {"method": "r²SCAN+rVV10", "program": "dft", "energy_above_hull_meV_per_atom": 38, "magnetic_order": "none"}, "notes_on_the_results": {"notes": ["No polarisation or barrier is given. The reference is a non-polar structure halfway to the reversed crystal, but it has no gap, or one under 0.15 eV, in r²SCAN+rVV10 (whose gaps are usually too narrow). Each atom is taken straight to a nearby place of its kind in the reversed copy, so routes on which a group turns far, and most on which layers slide, aren't tried.", "With no path to it, a reference this high says little of how firmly the crystal is polar, and no depth is given for the polar well.", "A far one, in space group C2/c, lies 177 meV per atom above the crystal. It gives no polarisation, since it has no gap, or one under 0.15 eV, in r²SCAN+rVV10 (whose gaps are usually too narrow).", "The remaining notes are on the crystal's structure and ground state.", "In r²SCAN+rVV10, a gap as narrow as this crystal's is often half the real one, or less."]}, "run_times": {"this_property": ["r²SCAN+rVV10 relaxation, 8 runs (18 atoms): from 12 s (40 k-points, 2 steps) to 2.7 min (180 k-points, 7 steps) on 16 vCPUs, summing to 6.9 min.", "r²SCAN+rVV10 single point, 3 runs (18 atoms): from 16 s (84 k-points) to 25 s (270 k-points) on 16 vCPUs (AMD EPYC), summing to 65 s.", "The learned potential PET-OMat, screening of polarisation-switching paths (18 atoms, 5 paths): 34 s on 4 vCPUs (Intel Xeon).", "Together these used 2.2 vCPU-hours."]}}